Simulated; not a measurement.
{"formula": "Sn2SeS3", "space_group": "Pm", "property": "electric field gradients and quadrupole couplings", "method": {"name": "r²SCAN+rVV10", "program": "dft", "known_error": "In our tests on 74 crystals, 83 quadrupole couplings of various elements lay typically 10% from the measured ones, and within 25% four times in five, though small ones can be far off."}, "notes": ["The gradients are for atoms at rest. Vzz is the tensor's principal value of largest size. A coupling is the size of eQVzz/h, for the isotope's tabulated quadrupole moment Q (Stone, IAEA, INDC(NDS)-0833, 2021). A site's number counts its element's sites in the structure's order.", "Spin–orbit coupling is left out, which can move the gradients at and beside Sn. In our tests it moved some heavy elements' by next to nothing, and Bi's in Bi₂Se₃ by over half.", "The remaining notes are on the crystal's structure and ground state.", "The gap in r²SCAN+rVV10 is typically 20 to 30% too narrow, by our tests."], "values": {"sites": {"Sn1": {"Vzz_1e21_V_per_m2": 1.47, "asymmetry": 0.79}, "Sn2": {"Vzz_1e21_V_per_m2": 1.02, "asymmetry": 0.03}, "Se": {"Vzz_1e21_V_per_m2": -5.43, "asymmetry": 0.47}, "S1": {"Vzz_1e21_V_per_m2": -5.38, "asymmetry": 0.01, "Vzz_axis": "along a", "isotope": "33S", "quadrupole_coupling_size_MHz": 9.03, "highest_NQR_line_MHz": 4.52}, "S2": {"Vzz_1e21_V_per_m2": -5.38, "asymmetry": 0.04, "Vzz_axis": "along a", "isotope": "33S", "quadrupole_coupling_size_MHz": 9.02, "highest_NQR_line_MHz": 4.51}, "S3": {"Vzz_1e21_V_per_m2": -4.82, "asymmetry": 0.18, "Vzz_axis": "along a", "isotope": "33S", "quadrupole_coupling_size_MHz": 8.09, "highest_NQR_line_MHz": 4.07}}}, "structure": {"cell": {"a": 6.049, "b": 3.703, "c": 6.408, "beta": 89.96}, "sites": [["Sn", "1a", 0, 0, 0], ["Sn", "1b", 0.003, 0.5, 0.4965], ["Se", "1a", 0.7362, 0, 0.664], ["S", "1a", 0.2435, 0, 0.3305], ["S", "1b", 0.2413, 0.5, 0.8322], ["S", "1b", 0.7616, 0.5, 0.1664]], "relaxed_in": "r²SCAN+rVV10", "starting_structure": "a calculated one from the Open Quantum Materials Database"}, "ground_state": {"method": "r²SCAN+rVV10", "program": "dft", "energy_above_hull_meV_per_atom": 6, "magnetic_order": "none"}, "notes_on_the_results": {"notes": ["By Löwdin's projections, S1's p orbital along the axis of Vzz holds 1.63 electrons, and the two across it 1.46 each on average; S2's p orbital along the axis of Vzz holds 1.64 electrons, and the two across it 1.46 each on average; S3's p orbital along the axis of Vzz holds 1.63 electrons, and the two across it 1.46 each on average. These counts move charge from anions to cations, so they compare only between sites with like neighbours, and to about 0.03 electron. In our tests an imbalance of under 0.2 electron followed the gradient poorly."]}, "run_times": {"this_property": ["r²SCAN+rVV10 single point with electric field gradients (6 atoms, 240 k-points): 15 s on 4 vCPUs (AMD EPYC).", "r²SCAN+rVV10 single point (6 atoms, 240 k-points): 21 s on 4 vCPUs (AMD EPYC).", "Together these used 2.4 vCPU-minutes."]}}